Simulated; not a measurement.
{"formula": "Pb2Cu2Cl7", "space_group": "C2/m", "property": "effective masses", "method": {"name": "r²SCAN+rVV10 without spin–orbit coupling or phonons, as the bare bands' conductivity masses, averaged over each edge's carriers at 300 K", "program": "The DFT code and BoltzTraP2 26.3.1", "known_error": "We have no test on magnets or on bands as narrow as its holes', whose masses depend strongly on the functional, and whose real carriers often hop as small polarons."}, "notes": ["A carrier's mass is the harmonic mean over directions.", "The distance to the next band is the least at one k-point, among the states within 0.1 eV of the edge.", "A density-of-states mass is that of one band with both spins which would hold as many carriers.", "The moments are held in their order, which a real crystal may have lost at 300 K. Another order, even of nearly the same energy, can halve or double a heavy mass.", "Coordinates of k are in the reciprocal axes of the conventional cell.", "The remaining notes are on the crystal's structure and ground state.", "r²SCAN binds monovalent Cu in halides too weakly against divalent Cu and the metal, by 0.3 to 0.5 eV for each Cu atom in our tests against measurement. So it makes the real CuCl, CuBr and CuI unstable, and halides with less Cu too stable.", "Without a U, the gap in r²SCAN+rVV10 of a compound with moments on an open d shell can be several times too narrow.", "r²SCAN+rVV10 can choose the wrong magnetic order, or give one to a crystal that really has none."], "caution": "Some of these results are doubtful; see the notes after them.", "structure": {"cell": {"a": 8.948, "b": 10.493, "c": 6.458, "beta": 98.92}, "sites": [["Pb", "4g", 0, 0.2807, 0], ["Cu", "4i", 0.2427, 0, 0.4486], ["Cl", "2c", 0, 0, 0.5], ["Cl", "4i", 0.3703, 0, 0.7827], ["Cl", "8j", 0.2226, 0.3197, 0.7337]], "relaxed_in": "r²SCAN+rVV10", "starting_structure": "a calculated one from the Alexandria database"}, "values": {"electron_mass_mₑ": 1.5, "electron_masses_by_direction_mₑ": {"along [10−1]": 0.69, "at 19° from [101]": 2.1, "along b": 23}, "electron_density_of_states_mass_mₑ": 2.6, "effective_density_of_conduction_states_at_300_K_per_cm3": 1e+20, "conduction_bottom_at": "near k = (0.75, 0, −0.24)", "distance_to_the_next_conduction_band_of_its_spin_eV": 2.65, "distance_to_the_conduction_bottom_of_the_other_spin_eV": 2.61, "hole_mass_mₑ": 4.4, "hole_masses_by_direction_mₑ": {"at 13° from [10−1]": 2.3, "at 5° from [101]": 4.9, "along b": 23}, "hole_density_of_states_mass_mₑ": 3.9, "effective_density_of_valence_states_at_300_K_per_cm3": 1.9e+20, "valence_top_at": "Γ", "distance_to_the_next_valence_band_of_its_spin_eV": 0.0, "distance_to_the_valence_top_of_the_other_spin_eV": 0.21}, "ground_state": {"method": "r²SCAN+rVV10", "program": "dft", "energy_above_hull_meV_per_atom": 87, "magnetic_order": "ferromagnetic", "kind_of_order_is_decided_in_this_method": false}, "notes_on_the_results": {"notes": ["HSE06 puts the valence top at zone-boundary point k = (0, 1, 0), so the holes' masses may differ from these.", "The gap of these bands, 0.24 eV, is well under HSE06's, 1.03, but HSE06 can overstate the gaps of such compounds, so either may be the nearer.", "The remaining notes are on the crystal's structure and ground state.", "The magnetic order is undecided, since the lowest states are too close to rank with confidence.", "The gap depends on the order: in r²SCAN+rVV10 and on the same k-points, another state, with opposed spins and no net moment, has a gap that is 0.14 eV wider."]}, "run_times": {"this_property": ["r²SCAN+rVV10 single point with band energies, 6 runs (11 atoms, 144 k-points, spin-polarised): from 24 s (bands at 1 k-point) to 63 s (bands at 320 k-points) on 16 vCPUs (Intel Xeon), summing to 4.4 min.", "BoltzTraP2, band interpolation and Boltzmann transport (11 atoms, 10 bands, 572 irreducible k-points): 5 s on 4 vCPUs (AMD EPYC).", "Together these used 70 vCPU-minutes."]}}